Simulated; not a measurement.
{"series": "Loss of X from ReX5 as a radical, in the gas", "what_changes": "the ligand X", "about": "These values are gathered from the members' own records, and the series may have further members that aren't given here. A pair of members is compared in the methods that have both. The methods disagree on it if two put it in opposite orders, each by more than any stated margin, and it's otherwise too close to tell if one is within that margin. Signs are counted likewise. A percentage is null where the mean size is within the margin. Agreement between methods doesn't show that they're right.", "quantities": [{"quantity": "the reaction's enthalpy at 298 K, in kJ/mol", "methods_and_checks": ["Single points, in Gaussian bases, on PBE0-D3(BJ) structures, with shared vibrational and spin–orbit terms. CCSD(T) is in a triple-zeta basis, with MP2's correction to quadruple zeta. A member may never have been made. The check that follows covers only the members that are marked as within it. On 30 measured transition metals' bond enthalpies (nearly all to F, Cl or methyl, and none of them to Zr or Hf), ωB97M-V is off by a mean of 18 kJ/mol (4.8%), and passes the marks that were set beforehand."], "members": [{"member": "ReF5 (X = F)", "note": "It's within the check.", "ωB97M-V": 382.4, "PBE0-D3(BJ)": 376.1, "r²SCAN-D4": 402.3, "ωB97M(2)": 386.9, "CCSD(T)": 379.4}, {"member": "ReCl5 (X = Cl)", "note": "It's within the check. In ωB97M-V the doublet of ReCl4 is only 18 kJ/mol higher, which is too little to be sure of its spin.", "ωB97M-V": 248.6, "PBE0-D3(BJ)": 263.7, "r²SCAN-D4": 281.8, "ωB97M(2)": 264.6, "CCSD(T)": 253.7}, {"member": "ReBr5 (X = Br)", "note": "It's within the check. In ωB97M-V the doublet of ReBr4 is only 20 kJ/mol higher, which is too little to be sure of its spin.", "ωB97M-V": 173.3, "PBE0-D3(BJ)": 201.0, "r²SCAN-D4": 216.2, "ωB97M(2)": 206.9, "CCSD(T)": 195.3}, {"member": "ReI5 (X = I)", "note": "It's within the check. ωB97M-V's reaction energy is 29 kJ/mol below CCSD(T)'s 160 (both electronic), so the main value is unsure. In ωB97M-V the doublet of ReI4 is only 18 kJ/mol higher, which is too little to be sure of its spin.", "ωB97M-V": 104.4, "PBE0-D3(BJ)": 138.2, "r²SCAN-D4": 140.8, "ωB97M(2)": 146.6, "CCSD(T)": 133.1}], "agreement": {"margin": 4.0, "all methods": {"on_each_member's_sign": {"agree": 4, "disagree": 0}, "on_each_pair's_order": {"agree": 6, "disagree": 0}}, "PBE0-D3(BJ) against ωB97M-V": {"on_each_member's_sign": {"agree": 4, "disagree": 0}, "on_each_pair's_order": {"agree": 6, "disagree": 0}, "mean_difference": 17.6, "mean_absolute_difference_as_percent_of_the_mean_size": 9.1, "mean_absolute_difference_in_changes_between_members_as_percent_of_their_mean_size": 14.6}, "r²SCAN-D4 against ωB97M-V": {"on_each_member's_sign": {"agree": 4, "disagree": 0}, "on_each_pair's_order": {"agree": 6, "disagree": 0}, "mean_difference": 33.1, "mean_absolute_difference_as_percent_of_the_mean_size": 14.6, "mean_absolute_difference_in_changes_between_members_as_percent_of_their_mean_size": 7.9}, "ωB97M(2) against ωB97M-V": {"on_each_member's_sign": {"agree": 4, "disagree": 0}, "on_each_pair's_order": {"agree": 6, "disagree": 0}, "mean_difference": 24.1, "mean_absolute_difference_as_percent_of_the_mean_size": 10.6, "mean_absolute_difference_in_changes_between_members_as_percent_of_their_mean_size": 14.4}, "CCSD(T) against ωB97M-V": {"on_each_member's_sign": {"agree": 4, "disagree": 0}, "on_each_pair's_order": {"agree": 6, "disagree": 0}, "mean_difference": 13.2, "mean_absolute_difference_as_percent_of_the_mean_size": 6.5, "mean_absolute_difference_in_changes_between_members_as_percent_of_their_mean_size": 12.3}}}, {"quantity": "the length of the bond that breaks, in Å", "methods_and_checks": ["Relaxed in PBE0-D3(BJ), in the DFT code. On 33 measured gas-phase bond lengths, PBE0-D3(BJ) is off by a mean of 0.009 Å (0.5%), and passes the marks that were set beforehand."], "members": [{"member": "ReF5 (X = F)", "PBE0-D3(BJ)": 1.892}, {"member": "ReCl5 (X = Cl)", "PBE0-D3(BJ)": 2.298}, {"member": "ReBr5 (X = Br)", "PBE0-D3(BJ)": 2.449}, {"member": "ReI5 (X = I)", "PBE0-D3(BJ)": 2.653}]}]}